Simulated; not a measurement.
{"formula": "Zn2SnSiP4", "space_group": "I-4", "property": "surface energy and band edges", "of": {"face": "(1 0 1)", "terminations": ["Zn, with P at 0.65 Å beneath it as cut", "P, with Zn at 0.47 Å beneath it as cut"]}, "method": {"name": "r²SCAN on a slab, with HSE06 for the band edges that are marked so", "program": "dft", "known_error": "In our tests on ten faces, ionisation energies were on average 0.4 eV off in HSE06 and 0.8 in r²SCAN, and up to 1.1 and 1.7 too low (MgO), and seven faces' affinities 0.3 and 0.4 eV off on average, and up to 0.9 and 1.2; the surface energy is untested."}, "notes": ["The band edges given are the crystal's own.", "The surface stress is rough: in our test on one face of a metal, it went from 0.8 to 1.9 N/m with the mesh and the thickness.", "The cut breaks 8.9 Zn–P (2.36 to 2.39 Å) and 3.0 Sn–P (2.51 Å) bonds per nm², for the two new faces together.", "The slab's two sides differ, so its energy and stress are their means, and any pair of numbers is in the order of the terminations.", "The slab is bare and stoichiometric. A learned potential (PET-OMat) chose its cut and starting positions, from which r²SCAN relaxed it, with its middle held. A reconstruction may have been missed.", "The values leave out spin–orbit coupling.", "The remaining notes are on the crystal's structure and ground state.", "The gap in r²SCAN is typically 20 to 30% too narrow, by our tests."], "caution": "Some of these results are doubtful; see the notes after them.", "values": {"mean_surface_energy_J_per_m2": 1.09, "ionisation_energy_eV": [5.24, 5.51], "electron_affinity_eV": [3.78, 4.04], "ionisation_energy_hse06_eV": [5.51, 5.55], "electron_affinity_hse06_eV": [3.56, 3.6], "work_function_eV": [5.06, 5.33], "mean_tensile_surface_stress_averaged_over_directions_N_per_m": 1.1, "outer_atoms_move_out_from_slab_middle_A": [{"Zn": -0.89}, {"P": -0.03}]}, "structure": {"cell": {"a": 5.512, "c": 10.9}, "sites": [["Zn", "2a", 0, 0, 0], ["Zn", "2c", 0, 0.5, 0.25], ["Sn", "2b", 0, 0, 0.5], ["Si", "2d", 0, 0.5, 0.75], ["P", "8g", 0.2284, 0.2482, 0.8667]], "relaxed_in": "r²SCAN", "starting_structure": "a calculated one from the Open Quantum Materials Database", "slab": {"atoms": 40, "thickness_A": 24.6, "surface_cell": {"a": 5.51, "b": 6.7, "gamma": 114.3}}}, "ground_state": {"method": "r²SCAN", "program": "dft", "energy_above_hull_meV_per_atom": 9, "magnetic_order": "none"}, "notes_on_the_results": {"notes": ["The slab has no gap, because its faces have states of their own or charge passes between them. Moments or a larger reconstruction could open a gap and lower the energy.", "HSE06 was run on a mesh that is coarse for a slab with no gap, so its band edges are less sure.", "Another cut of this face gives 1.05 J/m², as the mean of its two sides."]}, "run_times": {"this_property": ["The learned potential PET-OMat, first guess at the structure, which DFT may not use (8 atoms): 10 s on 4 vCPUs (Intel Xeon).", "The learned potential PET-OMat, screening and relaxations of candidate slabs, 3 runs (at most 128 atoms): from 62 s (1 face) to 3.4 min (14 faces) on 16 vCPUs, summing to 5.9 min.", "r²SCAN single point, 24 runs: from 14 s (32 atoms, 16 k-points, cell with vacuum) to 5.1 min (80 atoms, 50 k-points, cell with vacuum) on 16 vCPUs (AMD EPYC), summing to 28 min.", "r²SCAN single point, 9 runs: from 8 s (8 atoms, 63 k-points) to 5.0 min (16 atoms, 700 k-points) on 4 vCPUs, summing to 7.2 min.", "r²SCAN relaxation in a fixed cell (24 atoms, 9 k-points, cell with vacuum, 5 steps): 36 s on 4 vCPUs (AMD EPYC 9R45).", "r²SCAN relaxation in a fixed cell, 11 runs (cell with vacuum): from 22 s (24 atoms, 9 k-points, 7 steps) to 4.7 min (80 atoms, 21 k-points, 7 steps) on 16 vCPUs (AMD EPYC), summing to 15 min.", "r²SCAN single point with band energies, 3 runs (cell with vacuum): from 45 s (40 atoms, 9 k-points, bands at 20 k-points) to 2.3 min (64 atoms, 18 k-points, bands at 22 k-points) on 16 vCPUs (AMD EPYC), summing to 4.6 min.", "r²SCAN single point with band energies, 2 runs (8 atoms, bands at 1 k-point): 5 s (4×4×4 k-mesh) and 6 s (5×5×5 k-mesh) on 4 vCPUs (AMD EPYC).", "HSE06 single point with band energies (8 atoms, 5×5×5 k-mesh, bands at 6 k-points): 31 s on 16 vCPUs (Intel Xeon).", "HSE06 single point, 5 runs (cell with vacuum): from 2.1 min (24 atoms, 4 k-points) to 54 min (48 atoms, 8 k-points) on 16 vCPUs (AMD EPYC), summing to 1.8 h.", "Together these used 44 vCPU-hours.", "These runs were for 6 cuts of its faces together."]}}